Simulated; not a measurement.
{"formula": "BeH2", "space_group": "Ibam", "property": "relaxed structure and ground state", "method": {"name": "PBEsol", "program": "dft", "in_general": "The crystal is relaxed with density functional theory in a plane-wave PAW code, using PBEsol, a GGA functional, with spin. DFT starts from a learned potential's guess (PET-MAD or PET-OMat) where that lies near the starting structure, and from the starting structure too where the guess goes far. A few collinear magnetic orders are tried wherever a moment survives, and the relaxation keeps the starting symmetry unless such an order lowers it. All this is at 0 K, for perfectly ordered crystals, without zero-point energy, spin–orbit coupling, a Hubbard U or long-range dispersion forces."}, "values": {"volume_Å3_per_atom": 7.32, "density_g_per_cm3": 0.83, "formation_energy_eV_per_atom": -0.062, "band_gap_eV": 4.84, "least_direct_gap_eV": 4.87, "magnetic_order": "none"}, "structure": {"cell": {"a": 3.993, "b": 8.753, "c": 7.54}, "sites": [["Be", "4a", 0, 0, 0.25], ["Be", "8j", 0.119, 0.168, 0], ["H", "8j", 0.2409, 0.8198, 0], ["H", "16k", 0.2407, 0.0896, 0.154]], "relaxed_in": "PBEsol", "starting_structure": "a measured one from the Crystallography Open Database", "before_relaxation": {"space_group": "Ibam", "cell": {"a": 4.16, "b": 9.082, "c": 7.707}, "sites": [["Be", "4a", 0, 0, 0.25], ["Be", "8j", 0.1253, 0.1699, 0], ["H", "8j", 0.2177, 0.8055, 0], ["H", "16k", 0.1949, 0.0895, 0.1515]]}}, "measured": ["Measured at an unlisted temperature: a = 4.160 Å, b = 9.082 Å and c = 7.707 Å (Smith et al., Solid State Communications 67, 491, 1988; COD 1540992). The relaxed volume is 9.5% smaller. In the measured cell, the relaxed fractional coordinates put every atom but H within 0.04 Å of its measured place, and every H within 0.20 Å. A measured place of H is often rough, above all where it was found with X-rays, which hardly see H and put it too near the atom that it is bonded to."], "notes_on_the_results": {"notes": ["Relaxed BeH₂: space group Ibam, 18 atoms in the primitive cell, 7.32 Å³ per atom, 0.83 g/cm³", "Neighbours: Be1 has 4 H at 1.44 Å [BeH₄ tetrahedron, angles 96 to 119°]. Be2 has 4 H (2 at 1.43 and 2 at 1.44 Å) [BeH₄ tetrahedron]. H1 has 2 Be at 1.44 Å (117° apart). H2 has 2 Be at 1.43 and 1.44 Å (116° apart). The shortest Be–Be distance is 2.44 Å.", "Formation energy: −0.062 eV per atom, from hcp Be (space group P6_3/mmc) and H₂ molecules.", "Magnetism: no moments survive from a start with parallel spins.", "Band gap (PBEsol): 4.84 eV, indirect, from a point near k = (0, 0.58, 0) to the zone-boundary point k = (0, 1, 0). At their nearest, the two edges' k-points lie 0.30 Å⁻¹ apart. The least direct gap is 4.87 eV, at the zone-boundary point k = (0, 1, 0). Here k is in the reciprocal axes of the conventional cell."]}, "run_times": {"this_calculation": ["PBEsol single point, 2 runs (18 atoms): 7 s (81 k-points, spin-polarised) and 7 s (320 k-points) on 4 vCPUs (Intel Xeon).", "PBEsol relaxation (18 atoms, 81 k-points, 7 steps): 7 s on 4 vCPUs (Intel Xeon).", "PBEsol single point with band energies, 4 runs (18 atoms, 81 k-points): from 3 s (bands at 20 k-points) to 7 s (bands at 101 k-points) on 4 vCPUs, summing to 18 s.", "Together these used 2.6 vCPU-minutes."]}}